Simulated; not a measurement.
{"formula": "Co0.75Fe0.25B", "space_group": "Pnma", "property": "random alloy", "of": {"alloy": "Co1-xFexB", "x": 0.25}, "method": {"name": "r²SCAN on a special quasirandom cell of 64 atoms, at 0 K and without the entropy of mixing", "program": "The DFT code, and icet 4.0 for the arrangement", "known_error": "We have no test on such alloys, and in our tests on eight alloys of two metals, the mixing energy missed the measured or fitted one by 17 meV per atom on average, and by 48 in Cu–Au."}, "notes": ["The cell's spins were started in the antiferromagnetic order that was found for FeB. No other start was tried, so a lower state may exist, and a real alloy's spins may be disordered. The mixing energy is taken from each end member's own lowest state, which for CoB has no moments.", "In our tests on metals, r²SCAN made strong magnets' moments 14% too large on average, and gave moments to many that have no magnetic order, which can also shift a mixing energy.", "The distances are means over each shared site's 7 nearest atoms.", "r²SCAN puts the magnetic metals Cr, Fe and Co too low in energy beside many of their compounds, so one that has been made can seem unstable, most of all where that element is among its competing phases. In our tests, the formation energies of CoSb, Co₂P, Zr₂Co, HfCo₂, FeGe, FeSi and Cr₃Si lay about 0.1 to 0.2 eV per atom above measured ones, but those of Pt's alloys with Cr or Fe (CrPt₃, FePt, FePt₃ and Fe₃Pt) lay about as far below."], "structure": {"cell": {"a": 5.239, "b": 2.998, "c": 3.918}, "sites": [[{"Co": 0.75, "Fe": 0.25}, "4c", 0.1776, 0.25, 0.1254], ["B", "4c", 0.0335, 0.25, 0.6231]], "relaxed_in": "r²SCAN", "starting_structure": "one between the relaxed CoB and FeB, both begun in the structure of CoB, which is a measured one from the Crystallography Open Database"}, "values": {"mixing_energy_meV_per_atom": 26.2, "interaction_parameter_eV_per_shared_site": 0.279, "formation_energy_eV_per_atom": -0.25, "net_spin_moment_μB_per_atom": null, "mean_sizes_of_spin_moments_in_atomic_spheres_μB": {"Fe": 1.69, "Co": 0.21}, "density_g_per_cm3": 7.45, "volume_Å3_per_atom": 7.69, "volume_above_vegards_law_percent": -0.1, "mean_nearest_neighbour_distances_Å": {"Co–B": 2.11, "Fe–B": 2.13}}, "ground_state": {"method": "r²SCAN", "program": "dft", "energy_above_hull_meV_per_atom": 31}, "notes_on_the_results": {"notes": ["Among measured and predicted phases the hull is of CoB (Pnma) and FeB (Cmcm), and lies 5 meV per atom below the end members in this structure, from which the mixing energy is taken.", "The mixing energy takes the end members on the cell's own k-points, and would be 26.2 meV per atom with them on their usual meshes. In our tests on small cells of metals, the k-points left errors of up to 4 meV per atom in the mixing energy.", "The cell's net moment of 0.06 μB per atom doesn't count as a value, since it depends on how this one arrangement shares the atoms between the two directions of spin.", "The structure is the supercell's average, in CoB's symmetry, and the atoms lie up to 0.09 Å from its sites. A learned potential took the relaxation's first steps, and DFT finished it.", "The formation energy is relative to ferromagnetic bcc Fe, ferromagnetic fcc Co (lower in r²SCAN than its usual form) and α-rhombohedral B.", "Another structure of this formula, one from OQMD in space group Pm, lies 5 meV per atom below the crystal, which counts as a tie, and has nearly the same volume."]}, "run_times": {"this_property": ["r²SCAN single point, 26 runs (8 atoms): from 5 s (490 k-points, light settings) to 17 s (504 k-points, spin-polarised, light settings) on 4 vCPUs (AMD EPYC), summing to 4.3 min.", "r²SCAN single point, 20 runs: from 6 s (16 atoms, 250 k-points, spin-polarised, light settings) to 10 min (64 atoms, 224 k-points, spin-polarised) on 16 vCPUs, summing to 14 min.", "r²SCAN relaxation, 6 runs: from 10 s (8 atoms, 600 k-points, 12 steps) to 6.5 min (64 atoms, 90 k-points, spin-polarised, 3 steps) on 16 vCPUs, summing to 7.7 min.", "r²SCAN single point with band energies, 3 runs: from 8 s (8 atoms, 756 k-points, bands at 550 k-points) to 26 s (16 atoms, 648 k-points, bands at 449 k-points, spin-polarised) on 16 vCPUs (AMD EPYC), summing to 48 s.", "r²SCAN single point with band energies (8 atoms, 756 k-points, bands at 14 k-points): 8 s on 4 vCPUs (AMD EPYC).", "The learned potential PET-OMat, first guess at the structure, which DFT may not use (8 atoms): 7 s on 4 vCPUs (Intel Xeon).", "The learned potential PET-OMat, relaxations of the shaken end members, with the choice of their supercell (64 atoms): 17 s on 4 vCPUs (Intel Xeon).", "icet and the learned potential PET-OMat, search for a special quasirandom structure, and its relaxation to start DFT from (64 atoms): 22 s on 4 vCPUs (Intel Xeon).", "r²SCAN relaxation, unconverged (64 atoms, 90 k-points, spin-polarised, 6 steps): 14 min on 16 vCPUs (AMD EPYC).", "Together these used 10 vCPU-hours.", "Its runs, timed or not, include those on its pure end members."]}}